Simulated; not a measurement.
{"formula": "YCu6Ge2", "space_group": "P4/mmm", "property": "relaxed structure and formation energy", "method": {"name": "r²SCAN", "program": "dft", "known_error": "On alloys and other crystals with few anions or none in our tests, it missed measured formation enthalpies by 0.05 eV per atom and volumes by 1.5% on average. Its competing phases and elements may have used any of our builds. Put on one zero, their energies agreed within 0.13 meV per atom in nine of ten, but about one magnetic run in fifty ended in another state."}, "notes": ["A learned potential took the relaxation's first steps, and DFT finished it. No distortion of lower symmetry was looked for, except any that an order of spins or orbitals brings, so the crystal may be unstable against one.", "The hull is built from a list of measured and predicted phases of these elements, in the same method. Most of those were relaxed by a learned potential and then loosely by DFT, which in a few left the potential's cell as it was.", "In our tests the cohesive energies of 22 transition metals missed by 0.4 eV per atom on average, and a compound carries its elements' errors in proportion.", "The states at the Fermi level are averaged over about 0.1 eV.", "A label such as Cu1 counts that element's sites, in the structure's order.", "The formation energy is relative to hcp Y (ferromagnetic in r²SCAN, unlike the real metal; the moments lower that metal by about 40 meV per Y atom), fcc Cu and diamond Ge.", "Our list of phases has no other structure of this formula, so none was compared."], "structure": {"cell": {"a": 4.033, "c": 7.989}, "sites": [["Y", "1a", 0, 0, 0], ["Cu", "1b", 0, 0, 0.5], ["Cu", "1d", 0.5, 0.5, 0.5], ["Cu", "4i", 0, 0.5, 0.3176], ["Ge", "2h", 0.5, 0.5, 0.1548]], "relaxed_in": "r²SCAN", "before_relaxation": {"source": "a calculated one from the Alexandria database", "space_group": "P4/mmm", "cell": {"a": 4.086, "c": 8.046}, "sites": [["Y", "1a", 0, 0, 0], ["Cu", "1b", 0, 0, 0.5], ["Cu", "1d", 0.5, 0.5, 0.5], ["Cu", "4i", 0, 0.5, 0.3165], ["Ge", "2h", 0.5, 0.5, 0.1546]]}}, "values": {"formation_energy_eV_per_atom": -0.25, "energy_above_hull_meV_per_atom": 56, "cohesive_energy_eV_per_atom": 4.17, "band_gap_eV": 0.0, "states_at_fermi_level_per_eV_per_atom": 0.34, "unenhanced_sommerfeld_coefficient_mJ_per_K2_per_mol_of_atoms": 0.8, "density_g_per_cm3": 7.86, "volume_Å3_per_atom": 14.44, "magnetic_order": "none", "dimensions_of_bonding": 3, "is_polar": false, "nearest_neighbours_Å": {"Cu–Ge": 2.4, "Cu–Cu": 2.49, "Y–Ge": 3.11}, "neighbours": {"Y": "8 Ge at 3.11 Å and 8 Cu at 3.24 Å", "Cu1": "12 Cu (8 at 2.49 and 4 at 2.85 Å) [distorted cuboctahedron]", "Cu2": "12 Cu (8 at 2.49 and 4 at 2.85 Å) and 2 Ge at 2.76 Å", "Cu3": "2 Ge at 2.40 Å, 9 Cu (4 at 2.49, 4 at 2.85 and 1 at 2.91 Å) and 2 Y at 3.24 Å", "Ge": "5 Cu (4 at 2.40 and 1 at 2.76 Å), 1 Ge at 2.47 Å and 4 Y at 3.11 Å"}, "lowest_mixture_of_other_formulas": [{"formula": "YCu2Ge2", "space_group": "I4/mmm", "share_of_atoms": 0.556, "formation_energy_eV_per_atom": -0.552, "structure_is_from": "the Materials Project"}, {"formula": "Cu", "share_of_atoms": 0.444}], "energy_above_that_mixture_meV_per_atom": 56}, "notes_on_the_results": {"notes": ["No lower state came from starting with parallel spins."]}, "run_times": {"relaxation_and_ground_state": ["The learned potential PET-MAD, first guess at the structure, which DFT may not use (9 atoms): 14 s on 4 vCPUs (AMD EPYC).", "r²SCAN single point, 5 runs (9 atoms): from 10 s (216 k-points, light settings) to 23 s (648 k-points) on 4 vCPUs (Intel Xeon), summing to 77 s.", "r²SCAN relaxation (9 atoms, 294 k-points, 5 steps): 28 s on 4 vCPUs (Intel Xeon).", "r²SCAN relaxation (9 atoms, 648 k-points, 4 steps): 18 s on 16 vCPUs (Intel Xeon).", "r²SCAN single point with band energies (9 atoms, 384 k-points, bands at 160 k-points): 7 s on 16 vCPUs (Intel Xeon).", "Together these used 15 vCPU-minutes."]}}